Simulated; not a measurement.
{"formula": "PtGeS", "space_group": "P2_13", "property": "orbital make-up of the electronic states", "method": {"name": "r²SCAN, with Löwdin's projections of the states", "program": "our DFT code", "known_error": "In our tests on 61 crystals, our DFT code and VASP agreed within 0.05 eV on a centre and 1 point on a share nine times in ten, but another choice of orbitals often changes a share by 10 to 60% of itself, and typically moves a centre by 0.1 eV, or by 0.3 for an early metal's d and 0.7 for a metal's p."}, "notes": ["Our DFT code projects the states on free atoms' orbitals, made orthogonal by Löwdin's method, and our own script averages over energy, so counts and shares are approximate.", "A shell's centre is the mean energy of the middle 80% of its filled states, over all its element's atoms, and its marks are the means around their 10% and 90% points. Its count includes its share of the bonds, so a formally empty shell has one too.", "Energies are from the valence-band top, and states are counted down to −12 eV, or −17 for Ge 4s, Ge 4p and S 3p. A shell may have gaps between its marks, so its centre is a mean and needn't be a level. Weight in a distant band can pull a mark far out, and the centre too.", "The shares of the highest filled and the lowest empty state are means over any states that are degenerate with them. Those within 0.3 eV can differ, since a flatter band nearby can outweigh that state.", "The rest of the states lies in shells that aren't named, such as most elements' outer s, or in no orbital, as between the atoms. Most metals' empty p shells aren't projected on, so their neighbours' counts and shares take in part of that weight.", "These states are calculated without spin–orbit coupling, which would split Pt 5d.", "The remaining notes are on the crystal's structure and ground state.", "The gap in r²SCAN is typically 20 to 30% too narrow, by our tests."], "values": {"filled_shells": {"Pt 5d": {"electrons_per_atom": 8.7, "centre_eV": -3.58, "lower_mark_eV": -6.0, "upper_mark_eV": -1.8}, "Ge 4s": {"electrons_per_atom": 1.5, "centre_eV": -8.22, "lower_mark_eV": -11.0, "upper_mark_eV": -3.4}, "Ge 4p": {"electrons_per_atom": 2.5, "centre_eV": -3.48, "lower_mark_eV": null, "upper_mark_eV": -0.7}, "S 3p": {"electrons_per_atom": 4.5, "centre_eV": -3.97, "lower_mark_eV": -7.1, "upper_mark_eV": -0.8}}, "shares_within_0.3_eV_of_the_valence_band_top_percent": {"S 3p": 47, "Ge 4p": 29, "Pt 5d": 15, "Ge 4s": 1, "the rest": 7}, "shares_within_0.3_eV_of_the_conduction_band_bottom_percent": {"Pt 5d": 38, "S 3p": 22, "Ge 4s": 17, "Ge 4p": 12, "the rest": 10}, "shares_of_the_highest_filled_state_percent": {"S 3p": 51, "Ge 4p": 28, "Pt 5d": 13, "Ge 4s": 1, "the rest": 7}, "shares_of_the_lowest_empty_state_percent": {"Pt 5d": 43, "S 3p": 23, "Ge 4s": 17, "Ge 4p": 9, "the rest": 8}}, "structure": {"cell": {"a": 5.901}, "sites": [["Pt", "4a", 0.2508, 0.2508, 0.2508], ["Ge", "4a", 0.8636, 0.8636, 0.8636], ["S", "4a", 0.6357, 0.6357, 0.6357]], "relaxed_in": "r²SCAN", "starting_structure": "a guess, made by putting other elements into another crystal's structure, and relaxing or resizing it with learned potentials"}, "ground_state": {"method": "r²SCAN", "program": "our DFT code", "energy_above_hull_meV_per_atom": 18, "magnetic_order": "none"}, "notes_on_the_results": {"notes": ["Part of Ge 4p lies far down, among the s bands, which pull its lower mark down to −9.2 eV, so that isn't given as a value.", "The remaining notes are on the crystal's structure and ground state.", "The crystal lies 18 meV per atom above another structure of this formula, one from the Materials Project in space group Pca2_1."]}, "run_times": {"this_property": ["Our DFT code, r²SCAN single point with density of states (12 atoms, 5×5×5 k-mesh, 10×10×10 k-mesh for the density of states): 16 s on 16 vCPUs (AMD EPYC)."]}}